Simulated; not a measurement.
{"formula": "Nb2FePd9", "space_group": "P4/mmm", "property": "relaxed structure and formation energy", "method": {"name": "r²SCAN", "program": "dft", "known_error": "On magnetic metals in our tests, it missed measured formation enthalpies by 0.08 eV per atom and volumes by 2% on average. Its competing phases and elements may have used any of our builds. Put on one zero, their energies agreed within 0.13 meV per atom in nine of ten, but about one magnetic run in fifty ended in another state."}, "notes": ["A learned potential took the relaxation's first steps, and DFT finished it. No distortion of lower symmetry was looked for, except any that an order of spins or orbitals brings, so the crystal may be unstable against one.", "The hull is built from a list of measured and predicted phases of these elements, in the same method. Most of those were relaxed by a learned potential and then loosely by DFT, which in a few left the potential's cell as it was.", "In our tests the cohesive energies of 22 transition metals missed by 0.4 eV per atom on average, and a compound carries its elements' errors in proportion.", "The states at the Fermi level are averaged over about 0.1 eV.", "A label such as Pd1 counts that element's sites, in the structure's order.", "The formation energy is relative to bcc Nb, ferromagnetic bcc Fe and fcc Pd (ferromagnetic in r²SCAN, unlike the real metal; the moments lower that metal by about 10 meV per Pd atom).", "Our list of phases has no other structure of this formula, so none was compared.", "r²SCAN puts the magnetic metals Cr, Fe and Co too low in energy beside many of their compounds, so one that has been made can seem unstable, most of all where that element is among its competing phases. In our tests, the formation energies of CoSb, Co₂P, Zr₂Co, HfCo₂, FeGe, FeSi and Cr₃Si lay about 0.1 to 0.2 eV per atom above measured ones, but those of Pt's alloys with Cr or Fe (CrPt₃, FePt, FePt₃ and Fe₃Pt) lay about as far below.", "r²SCAN can give a metal moments that are too large, or that the real one lacks, and can choose the wrong order."], "caution": "Some of these results are doubtful; see the notes after them.", "structure": {"cell": {"a": 3.92, "c": 11.749}, "sites": [["Nb", "2g", 0, 0, 0.3249], ["Fe", "1a", 0, 0, 0], ["Pd", "1c", 0.5, 0.5, 0], ["Pd", "2e", 0, 0.5, 0.5], ["Pd", "2h", 0.5, 0.5, 0.3354], ["Pd", "4i", 0, 0.5, 0.1676]], "relaxed_in": "r²SCAN", "before_relaxation": {"source": "a calculated one from the Alexandria database", "space_group": "P4/mmm", "cell": {"a": 3.955, "c": 11.842}, "sites": [["Nb", "2g", 0, 0, 0.3251], ["Fe", "1a", 0, 0, 0], ["Pd", "1c", 0.5, 0.5, 0], ["Pd", "2e", 0, 0.5, 0.5], ["Pd", "2h", 0.5, 0.5, 0.3346], ["Pd", "4i", 0, 0.5, 0.1665]]}}, "values": {"formation_energy_eV_per_atom": -0.323, "energy_above_hull_meV_per_atom": 27, "cohesive_energy_eV_per_atom": 4.86, "band_gap_eV": 0.0, "states_at_fermi_level_per_eV_per_atom": 0.3, "unenhanced_sommerfeld_coefficient_mJ_per_K2_per_mol_of_atoms": 0.71, "density_g_per_cm3": 11.03, "volume_Å3_per_atom": 15.04, "magnetic_order": "antiferromagnetic", "kind_of_order_is_decided_in_this_method": true, "net_moment_μB_per_formula_unit": 0.0, "dimensions_of_bonding": 3, "is_polar": false, "nearest_neighbours_Å": {"Nb–Pd": 2.69, "Pd–Pd": 2.75, "Fe–Pd": 2.77}, "neighbours": {"Nb": "12 Pd (4 at 2.69, 4 at 2.77 and 4 at 2.84 Å) [cuboctahedron]", "Fe": "12 Pd (4 at 2.77 and 8 at 2.78 Å) [cuboctahedron]", "Pd1": "4 Fe at 2.77 Å and 8 Pd at 2.78 Å [cuboctahedron]", "Pd2": "8 Pd (4 at 2.75 and 4 at 2.77 Å) and 4 Nb at 2.84 Å [cuboctahedron]", "Pd3": "8 Pd (4 at 2.75 and 4 at 2.78 Å) and 4 Nb at 2.77 Å [cuboctahedron]", "Pd4": "2 Nb at 2.69 Å, 8 Pd (4 at 2.77 and 4 at 2.78 Å) and 2 Fe at 2.78 Å [cuboctahedron]"}, "shortest_distances_of_other_pairs_Å": {"Nb–Fe": 3.82, "Nb–Nb": 3.92, "Fe–Fe": 3.92}, "lowest_mixture_of_other_formulas": [{"formula": "NbPd3", "space_group": "Pmmn", "share_of_atoms": 0.5, "formation_energy_eV_per_atom": -0.442, "structure_is_from": "the Materials Project"}, {"formula": "FePd2", "space_group": "I4/mmm", "share_of_atoms": 0.25, "formation_energy_eV_per_atom": -0.161, "structure_is_from": "Alexandria"}, {"formula": "NbPd5", "space_group": "Cmmm", "share_of_atoms": 0.25, "formation_energy_eV_per_atom": -0.357, "structure_is_from": "Alexandria"}], "energy_above_that_mixture_meV_per_atom": 27}, "notes_on_the_results": {"notes": ["In its magnetic order, a distortion strains the crystal by up to 0.4%, which is averaged out in the structure that is given."]}, "run_times": {"relaxation_and_ground_state": ["The learned potential PET-OMat, first guess at the structure, which DFT may not use (12 atoms): 7 s on 4 vCPUs (Intel Xeon).", "r²SCAN single point, 5 runs (12 atoms, spin-polarised): from 59 s (50 k-points) to 2.2 min (256 k-points, light settings) on 4 vCPUs, summing to 7.0 min.", "r²SCAN single point, 4 runs (spin-polarised): from 28 s (24 atoms, 100 k-points, light settings) to 78 s (12 atoms, 486 k-points) on 16 vCPUs, summing to 2.9 min.", "r²SCAN single point, 2 runs (24 atoms, 320 k-points, spin-polarised): 3.3 to 9.7 min each on 32 vCPUs.", "r²SCAN relaxation, 3 runs (spin-polarised): from 1.9 min (12 atoms, 196 k-points, 6 steps) to 27 min (24 atoms, 112 k-points, 7 steps) on 16 vCPUs, summing to 39 min.", "r²SCAN single point (12 atoms, 243 k-points, light settings): 11 s on 4 vCPUs (AMD EPYC).", "r²SCAN single point, 5 runs (24 atoms, spin-polarised): from 22 s (128 k-points, light settings) to 2.4 min (320 k-points) on 16 vCPUs, summing to 4.4 min.", "r²SCAN relaxation, 2 runs (24 atoms, 112 k-points, spin-polarised): 27 s (4 steps) and 42 s (5 steps) on 16 vCPUs.", "r²SCAN single point with band energies (24 atoms, 320 k-points, bands at 113 k-points, spin-polarised): 90 s on 16 vCPUs (AMD EPYC).", "Together these used 20 vCPU-hours."]}}